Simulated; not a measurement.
{"formula": "NaAgMnCl6", "space_group": "C2", "property": "relaxed structure and formation energy", "method": {"name": "r²SCAN+U+rVV10 (U = 1.7 eV on Mn)", "program": "dft", "known_error": "On oxides and halides with a U in our tests, it missed measured formation enthalpies by 0.03 eV per atom and volumes by 2% on average. Its competing phases and elements may have used any of our builds. Put on one zero, their energies agreed within 0.13 meV per atom in nine of ten, but about one magnetic run in fifty ended in another state."}, "notes": ["A learned potential took the relaxation's first steps, and DFT finished it. No distortion of lower symmetry was looked for, except any that an order of spins or orbitals brings, so the crystal may be unstable against one.", "The hull is built from a list of measured and predicted phases of these elements, in the same method. Most of those were relaxed by a learned potential and then loosely by DFT, which in a few left the potential's cell as it was.", "The energies of the metals with a U, and of O₂, F₂ and Cl₂, each have a shift that is fitted to measured formation enthalpies.", "A label such as Cl1 counts that element's sites, in the structure's order.", "The formation energy is relative to bcc Na, fcc Ag, Mn's fitted energy and Cl₂'s fitted energy.", "Our list of phases has no other structure of this formula, so none was compared.", "Its gap is called direct or indirect in the zone of the magnetic cell, which is 4 times as large as the crystal's primitive cell and folds its bands.", "r²SCAN+U+rVV10 can choose the wrong magnetic order, or give one to a crystal that really has none.", "With a U, an order of the d orbitals can distort a crystal far more than it really does."], "caution": "Some of these results are doubtful; see the notes after them.", "values": {"formation_energy_eV_per_atom": -1.167, "energy_above_hull_meV_per_atom": 22, "band_gap_eV": 0.57, "gap_is_direct": false, "least_direct_gap_eV": 0.59, "density_g_per_cm3": 3.1, "volume_Å3_per_atom": 23.74, "magnetic_order": "antiferromagnetic", "kind_of_order_is_decided_in_this_method": true, "net_moment_μB_per_formula_unit": 0.0, "dimensions_of_bonding": 3, "is_polar": true, "nearest_neighbours_Å": {"Mn–Cl": 2.27, "Ag–Cl": 2.43, "Na–Cl": 2.75}, "neighbours": {"Na": "6 Cl (2 at 2.75, 2 at 2.78 and 2 at 2.84 Å) [NaCl₆ octahedron, angles 83 to 104°]", "Ag": "6 Cl (2 at 2.43, 2 at 2.50 and 2 at 2.92 Å) [AgCl₆ octahedron, uneven bonds, angles 80 to 98°]", "Mn": "6 Cl (2 at 2.27, 2 at 2.35 and 2 at 2.65 Å) [MnCl₆ octahedron, uneven bonds, angles 86 to 94°]", "Cl1": "1 Mn at 2.35 Å, 1 Ag at 2.50 Å (Mn–Cl–Ag 97°) and 1 Na at 2.84 Å", "Cl2": "1 Mn at 2.27 Å, 1 Na at 2.78 Å and 1 Ag at 2.92 Å", "Cl3": "1 Ag at 2.43 Å, 1 Mn at 2.65 Å and 1 Na at 2.75 Å"}, "shortest_distances_of_other_pairs_Å": {"Ag–Mn": 3.62}, "lowest_mixture_of_other_formulas": [{"formula": "NaAgCl3", "space_group": "P2_1/c", "share_of_atoms": 0.556, "formation_energy_eV_per_atom": -1.138, "structure_is_by_analogy": true}, {"formula": "MnCl3", "space_group": "P-1", "share_of_atoms": 0.444, "formation_energy_eV_per_atom": -1.253, "structure_is_by_analogy": true}], "energy_above_that_mixture_meV_per_atom": 22}, "structure": {"cell": {"a": 6.882, "b": 10.497, "c": 5.943, "beta": 95.62}, "sites": [["Na", "2a", 0, 0, 0], ["Ag", "2b", 0, 0.681, 0.5], ["Mn", "2b", 0, 0.3359, 0.5], ["Cl", "4c", 0.1313, 0.4995, 0.7398], ["Cl", "4c", 0.1493, 0.1891, 0.738], ["Cl", "4c", 0.1878, 0.8388, 0.7266]], "relaxed_in": "r²SCAN+U+rVV10 (U = 1.7 eV on Mn)", "before_relaxation": {"source": "a calculated one from the Alexandria database", "space_group": "P312", "cell": {"a": 6.646, "c": 5.992}, "sites": [["Na", "1a", 0, 0, 0], ["Ag", "1d", "1/3", "2/3", 0.5], ["Mn", "1f", "2/3", "1/3", 0.5], ["Cl", "6l", 0.3881, 0.048, 0.7223]]}}, "notes_on_the_results": {"notes": ["The crystal's relaxation began in space group P312 with 9 atoms in the primitive cell, and didn't keep that symmetry.", "Through its 6 Cl, Na shares corners with 6 Ag and 6 Mn. Through its 6 Cl, Ag shares edges with 3 Mn, and corners with 6 Na. Through its 6 Cl, Mn shares edges with 3 Ag, and corners with 6 Na.", "Against the structure on which the magnetic orders were first compared, the lowest one's relaxation strains the crystal by up to 9.2% and shifts atoms by up to 0.16 Å.", "Occupations of the d shells' natural orbitals, out of 1 for each spin, with U = 1.7 eV on Mn: Mn, majority 1.00 × 3, 0.99, 0.62 and minority 0.24, 0.13, 0.07, 0.05 × 2.", "The electrons with a U may settle in several states, and this is the lowest that a search found in this cell. The orbitals with a U have less symmetry than the starting structure, and the atoms were free to follow.", "The crystal has moments on Ag, which has no U, and in our tests on such compounds the gap in r²SCAN+U+rVV10 was typically a third of HSE06's."]}, "run_times": {"relaxation_and_ground_state": ["The learned potential PET-OMat, first guess at the structure, which DFT may not use (9 atoms): 9 s on 4 vCPUs (AMD EPYC).", "r²SCAN+U+rVV10 single point, 23 runs (9 atoms, spin-polarised): from 12 s (80 k-points, light settings) to 75 s (96 k-points, light settings) on 4 vCPUs (Intel Xeon), summing to 12 min.", "r²SCAN+U+rVV10 single point, 29 runs (spin-polarised): from 8 s (18 atoms, 48 k-points, light settings) to 4.1 min (36 atoms, 192 k-points) on 16 vCPUs, summing to 15 min.", "r²SCAN+U+rVV10 search for the lowest filling of the orbitals, 2 runs (9 atoms, 12 k-points, spin-polarised, light settings): 17 to 60 s each on 4 vCPUs (Intel Xeon).", "r²SCAN+U+rVV10 search for the lowest filling of the orbitals (36 atoms, 9 k-points, spin-polarised, light settings): 39 s on 16 vCPUs (Intel Xeon).", "r²SCAN+U+rVV10 relaxation, 7 runs (spin-polarised): from 20 s (9 atoms, 252 k-points, 2 steps) to 4.9 min (36 atoms, 192 k-points, 2 steps) on 16 vCPUs, summing to 16 min.", "r²SCAN+U+rVV10 single point (18 atoms, 48 k-points, spin-polarised, light settings): 47 s on 16 vCPUs (AMD EPYC).", "r²SCAN+U+rVV10 single point with band energies, 2 runs (36 atoms, 192 k-points, spin-polarised): 3.4 min (bands at 32 k-points) and 3.8 min (bands at 77 k-points) on 16 vCPUs (Intel Xeon).", "Together these used 11 vCPU-hours."]}}